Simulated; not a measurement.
{"formula": "CeFe(PO4)2", "space_group": "P-3", "property": "magnetic ground state among collinear orders", "method": {"name": "r²SCAN+U (U = 1 eV on Ce and 2.5 eV on Fe)", "program": "dft", "known_error": "On oxides and halides with a U in our tests, it told rightly whether a magnet has a net moment or is an antiferromagnet in 158 of 184, missed measured ordered moments by 0.3 μB on average, and gave an order to 10 of 11 that really have none."}, "notes": ["The moments are spins alone, and a site's is that within a sphere whose radius is about 0.4 of its atom's shortest bond.", "A label such as O2 counts that element's sites, in the structure's order.", "In our tests on oxides, the gap in r²SCAN with a U missed measured ones by 0.5 eV on average, and was about as often too wide as too narrow.", "The nearest spins form triangles, whose three spins can't all be opposed. So a non-collinear order, which this search leaves out, may be lower."], "caution": "Some of these results are doubtful; see the notes after them.", "values": {"magnetic_order": "antiferromagnetic", "kind_of_order_is_decided_in_this_method": true, "net_moment_μB_per_formula_unit": 0.0, "site_moments_μB": {"Ce": [0.97, -0.97], "Fe": [4.08, -4.08], "O2": [0.07, -0.07]}, "list_of_orders": [{"order": "the ground state's order (spins opposed in 2/3 of the Fe–Fe pairs at 4.97 Å, none at 6.84 Å and all of the Ce–Fe pairs at 3.42 Å)", "energy_meV_per_magnetic_atom": -2.0}, {"order": "spins opposed in 2/3 of the Fe–Fe pairs at 4.97 Å, none at 6.84 Å and none of the Ce–Fe pairs at 3.42 Å", "energy_meV_per_magnetic_atom": -1.4}, {"order": "spins opposed in 2/3 of the Fe–Fe pairs at 4.97 Å, all at 6.84 Å and half of the Ce–Fe pairs at 3.42 Å", "energy_meV_per_magnetic_atom": -1.1}, {"order": "Ce opposed to Fe (spins opposed in none of the Fe–Fe pairs at 4.97 Å, none at 6.84 Å and all of the Ce–Fe pairs at 3.42 Å)", "energy_meV_per_magnetic_atom": -0.8}, {"order": "parallel spins", "energy_meV_per_magnetic_atom": 0}]}, "structure": {"cell": {"a": 4.97, "c": 6.841}, "sites": [["Ce", "1a", 0, 0, 0], ["Fe", "1b", 0, 0, 0.5], ["P", "2d", "1/3", "2/3", 0.2417], ["O", "2d", "1/3", "2/3", 0.0181], ["O", "6g", 0.0928, 0.3388, 0.3103]], "relaxed_in": "r²SCAN+U (U = 1 eV on Ce and 2.5 eV on Fe)", "starting_structure": "a calculated one from the Alexandria database"}, "ground_state": {"method": "r²SCAN+U", "program": "dft", "energy_above_hull_meV_per_atom": 42}, "notes_on_the_results": {"notes": ["By their coarse meshes of k-points, the list's energies can be several meV off.", "The crystal's relaxation began in space group P-3m1 with 12 atoms in the primitive cell, and didn't keep that symmetry.", "Fe spins are opposed in 2/3 of the Fe–Fe pairs at 4.97 Å and in none at 6.84 Å. Ce spins are opposed in 2/3 of the Ce–Ce pairs at 4.97 Å and in none at 6.84 Å. The spins form alternating (102) layers, 2.7 Å apart.", "This is the lowest state found from seven collinear starts. The list's distances and energies, per Ce or Fe atom, are from rougher runs with fewer k-points, on the structure relaxed from parallel spins. With the full k-points, and relaxed only where that promised a gain, this state lies 2.2 meV per Ce or Fe atom below parallel spins. Relaxing this order promised next to no gain, so its structure is the one to which the parallel start relaxed. The list leaves out further states, from −0.3 up.", "The electrons with a U may settle in several states, and this is the lowest that a search found in this cell. The orbitals with a U have less symmetry than the starting structure, and the atoms were free to follow. An order of f orbitals can distort a crystal far more here than it really does. The moment on Ce is the spin alone, without the orbital moment, which opposes the spin and is usually larger. A run that starts from free atoms' orbitals, with high parallel spins, ends instead in a metal. That lies 3 meV per atom above the lowest state that a search of the orbitals finds, with both on a starting guess that a learned potential had relaxed and DFT hadn't."]}}